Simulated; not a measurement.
{"formula": "HfNi", "space_group": "Cmcm", "property": "orbital make-up of the electronic states", "method": {"name": "r²SCAN, with Löwdin's projections of the states", "program": "our DFT code", "known_error": "In our tests on 61 crystals, our DFT code and VASP agreed within 0.05 eV on a centre and 1 point on a share nine times in ten, but another choice of orbitals often changes a share by 10 to 60% of itself, and typically moves a centre by 0.1 eV, or by 0.3 for an early metal's d and 0.7 for a metal's p."}, "notes": ["Our DFT code projects the states on free atoms' orbitals, made orthogonal by Löwdin's method, and our own script averages over energy, so counts and shares are approximate.", "A shell's centre is the mean energy of the middle 80% of its filled states, over all its element's atoms, and its marks are the means around their 10% and 90% points. Its count includes its share of the bonds, so a formally empty shell has one too.", "Energies are from the Fermi level, and states are counted down to −12 eV, or −17 for Hf 5d. A shell may have gaps between its marks, so its centre is a mean and needn't be a level. Weight in a distant band can pull a mark far out, and the centre too.", "Densities of states are of both spins, and are converged to about 5%, except beside narrow peaks and in dips. Those at the Fermi level are averaged over about 0.1 eV, so beside a steep edge they take in its tail.", "The rest of the states lies in shells that aren't named, such as most elements' outer s, or in no orbital, as between the atoms. Most metals' empty p shells aren't projected on, so their neighbours' counts and shares take in part of that weight.", "These states are calculated without spin–orbit coupling, which would split Hf 5d."], "structure": {"cell": {"a": 3.214, "b": 9.832, "c": 4.046}, "sites": [["Hf", "4c", 0, 0.1395, 0.25], ["Ni", "4c", 0, 0.4163, 0.25]], "relaxed_in": "r²SCAN", "starting_structure": "a calculated one from the Materials Project"}, "values": {"filled_shells": {"Hf 5d": {"electrons_per_atom": 3.1, "centre_eV": -2.46, "lower_mark_eV": -4.5, "upper_mark_eV": -0.4}, "Ni 3d": {"electrons_per_atom": 8.8, "centre_eV": -2.49, "lower_mark_eV": -3.6, "upper_mark_eV": -1.5}}, "states_at_the_fermi_level_per_eV_per_atom": 0.56, "mean_states_per_eV_per_atom_in_ranges_from_the_fermi_level": {"−1.5 to 0 eV": 0.71, "−0.3 to 0 eV": 0.64, "0 to 0.3 eV": 0.5, "0 to 1.5 eV": 0.84}, "shares_at_the_fermi_level_percent": {"Hf 5d": 60, "Ni 3d": 19, "the rest": 21}, "states_at_the_fermi_level_per_eV_per_atom_of_its_element": {"Hf 5d": 0.67, "Ni 3d": 0.22}}, "ground_state": {"method": "r²SCAN", "program": "our DFT code", "energy_above_hull_meV_per_atom": 0, "magnetic_order": "none"}, "notes_on_the_results": {"notes": ["Within 1.5 eV of the Fermi level the density of states, per eV and atom and averaged over about 0.1 eV, is highest (1.24) at +0.65 eV. Within 1.5 eV of the Fermi level it is lowest (0.49) at +0.15 eV."]}, "run_times": {"this_property": ["Our DFT code, r²SCAN single point with density of states (4 atoms, 1,296 k-points, 7,056-point k-mesh for the density of states): 26 s on 16 vCPUs (AMD EPYC)."]}}